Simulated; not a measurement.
{"formula": "C22H8F8", "space_group": "P-1", "property": "doping limits", "method": {"name": "r²SCAN+rVV10 supercells of the charged native defects, at one k-point, corrected for their size, and set against HSE06's band edges", "program": "VASP 6.6.1, with our DFT code for the band edges and the permittivity, and pydefect 0.10.1 for the correction", "known_error": "Where two crystals' limits differed by 0.75 eV or more, the one with the lower value had reached the higher measured carrier density in 26 of 26 p-type pairs, mostly against three oxides, and 36 of 47 n-type ones, and in wide gaps the limits can be too hopeful by 0.7 eV or more."}, "notes": ["A limit is the Fermi level at which the first of these native defects costs nothing, and says nothing of whether a dopant dissolves or is shallow. The growth may be as rich in F as the element is at 0 K, and isn't limited by the hot gas.", "The remaining notes are on the crystal's structure and ground state.", "In a crystal of molecules, the gap in r²SCAN+rVV10 was typically 35 to 45% narrower than by G₀W₀ in our tests."], "caution": "Some of these results are doubtful; see the notes after them.", "structure": {"cell": {"a": 6.261, "b": 7.009, "c": 9.538, "alpha": 75.57, "beta": 72.26, "gamma": 86.93}, "sites": [["C", "2i", 0.03, 0.365, 0.2498], ["C", "2i", 0.0318, 0.4403, 0.1023], ["C", "2i", 0.0675, 0.8798, 0.1781], ["C", "2i", 0.0941, 0.9537, 0.022], ["C", "2i", 0.1316, 0.1075, 0.714], ["C", "2i", 0.1643, 0.4886, 0.937], ["C", "2i", 0.1804, 0.6365, 0.6391], ["C", "2i", 0.2952, 0.9411, 0.907], ["C", "2i", 0.3153, 0.0182, 0.7566], ["C", "2i", 0.3719, 0.5681, 0.678], ["C", "2i", 0.3688, 0.4917, 0.8305], ["H", "2i", 0.177, 0.3075, 0.2821], ["H", "2i", 0.1927, 0.695, 0.5204], ["H", "2i", 0.5201, 0.4409, 0.8586], ["H", "2i", 0.5299, 0.5762, 0.5888], ["F", "2i", 0.1514, 0.1753, 0.5672], ["F", "2i", 0.238, 0.7967, 0.226], ["F", "2i", 0.4729, 0.8512, 0.9413], ["F", "2i", 0.4935, 0.9927, 0.3501]], "relaxed_in": "r²SCAN+rVV10", "starting_structure": "a measured one from the Crystallography Open Database"}, "values": {"host_band_gap_eV": 3.43, "p_type_limit_above_valence_band_eV": -0.25, "n_type_limit_below_conduction_band_eV": null, "growth_for_these_limits": "the best for each doping"}, "ground_state": {"method": "r²SCAN+rVV10", "program": "our DFT code", "energy_above_hull_meV_per_atom": 388, "magnetic_order": "none"}, "notes_on_the_results": {"notes": ["The limits are from vacancies of C, H and F; the vacancies of whole C₁₂H₈ and C₁₀F₈ groups; interstitial C, H and F; the antisites C on H, C on F, H on C, H on F, F on C and F on H. Of the sites of C, H and F, only three each were calculated. Net charges are in brackets, with any spin. The elements' usual charges are no guide here, so each is taken with its electrons paired at growing charges of both signs, up to one that is too great for it, and beyond 4 only as far as its ions' full charges lead. Unpaired electrons are tried where one of those states has a level for them. A listed state needn't be the defect's stable one anywhere in the gap, and at a high charge may include carriers that the host traps beside it. A defect that rebuilds its bonds in a way that wasn't calculated may cost less, which would make a limit too hopeful. No group was calculated as an interstitial. The supercell has 114 atoms, and its images lie 9.6 Å apart. There, at one mean-value k-point, away from Γ, VASP relaxed 277 defect structures with PBEsol, and then, with r²SCAN+rVV10, each defect's best at each charge that it held. A relaxation stops, often at its first step in the second functional, once it is predicted to gain under 4 meV more in the first or 8 meV in the second, and that gain is counted. One that runs out of steps may have up to 50 meV left. The size correction (after Kumagai and Oba) uses a static permittivity of 2.3 to 3.8 by axis.", "Aligned by the mean electrostatic potential, HSE06's valence-band top lies 0.29 eV below r²SCAN+rVV10's, and its conduction-band bottom 0.41 eV above r²SCAN+rVV10's, whose gap is 2.74 eV with the supercell's settings. The chemical potentials are bounded by the crystal's competing phases, calculated in our DFT code with r²SCAN+rVV10 at 0 K, and by H₂ at 1000 K and 1 bar, with free energies from CODATA and the NIST-JANAF tables. Any lower form of its own formula is ignored. These energies put the crystal 388 meV per atom above its competing phases of other formulas, so it is taken as level with them, which narrows the chemical potentials' range or fixes them. No growth is in equilibrium with so unstable a crystal. Its own atoms' chemical potentials are on average 0.39 eV higher than those that are used, and one element's may be many times that, which could shift a limit either way. By that average the C₁₂H₈ vacancy, which sets the n-type limit, would cost 7.8 eV more. So that limit doesn't count as a value, by any hybrid's band edges.", "p-type limit: −0.25 eV, counted from the valence-band top into the gap, and so inside the band. Only with the Fermi level there would H on C (+) cost nothing. In a gap this wide, the error in that edge leaves it open whether p-type doping is hindered. This is with chemical potentials, counted from the elements at 0 K, of 0.00 eV for C, −0.81 eV for H and −2.54 eV for F, in equilibrium with elemental C, solid HF from our own calculations and solid CF₄ from the Materials Project. The limit depends on how stable solid HF really is, for which only a predicted structure was used.", "In that growth, with the Fermi level at the valence-band top, the formation energies, in the order in which the donors would pin it, are 0.25 eV for H on C (+), 0.30 eV for F on C (+), 1.29 eV for interstitial H (+), 3.35 eV for the C vacancy (2+), 1.96 eV for interstitial F (+), 2.04 eV for the C vacancy (+, spin 1/2), 4.32 eV for interstitial C (2+), 2.54 eV for the H vacancy (+), 2.58 eV for interstitial C (+, spin 1/2), 3.14 eV for the F vacancy (+), 3.93 eV for C on F (+) and 4.66 eV for C on H (+). Where a defect costs more at a greater charge, by these energies it never takes that charge with the Fermi level in the gap. For a lower form of the F vacancy (+), a lower form of interstitial H (+) and F on C (3+) there is only a rough estimate from PBEsol, by which each would pin the Fermi level later. H on C (+) has 1 C at 1.08 Å, where C had 3 C at 1.37 to 1.50 Å (of which 2 C are now 2.63 to 2.67 Å away), and lies 1.7 Å off the site, and 2 H atoms have moved 1.2 to 1.4 Å off their sites.", "n-type limit, only for information: 6.73 eV, counted from the conduction-band bottom into the gap. With the Fermi level there, the C₁₂H₈ vacancy (−, spin 1/2) costs nothing. This is with chemical potentials, counted from the elements at 0 K, of 0.00 eV for C, −0.71 eV for H and −2.65 eV for F, in equilibrium with elemental C, H₂ gas at 1000 K and 1 bar and solid HF from our own calculations.", "In that growth, with the Fermi level at the conduction-band bottom, the formation energies, in the order in which the acceptors would pin it, are −6.73 eV for the C₁₂H₈ vacancy (−, spin 1/2), −1.33 eV for H on C (−), −1.25 eV for F on C (−), −0.36 eV for interstitial F (−), −0.22 eV for interstitial H (−), 0.00 eV for the F vacancy (−), 0.08 eV for the C vacancy (2−), 0.58 eV for the C vacancy (−, spin 1/2), 1.40 eV for the H vacancy (−), 2.97 eV for H on C (2−, spin 1/2), 4.53 eV for H on C (3−), 3.89 eV for F on C (2−, spin 1/2), 3.91 eV for interstitial C (2−), 6.39 eV for F on C (3−), 2.78 eV for interstitial C (−, spin 1/2), 3.28 eV for C on F (−, spin 1) and 4.38 eV for C on H (−). Where a defect costs more at a greater charge, by these energies it never takes that charge with the Fermi level in the gap. For a lower form of interstitial H (−) and a lower form of F on C (3−) there is only a rough estimate from PBEsol, by which each would pin the Fermi level later. Around the C₁₂H₈ vacancy (−, spin 1/2), its 8 nearest C (at first 3.24 to 3.78 Å away) move about 0.2 Å inwards, its 3 nearest F (at first 3.65 to 3.92 Å away) move by up to 0.1 Å outwards and 0.4 Å inwards, and its 2 nearest H (at first 3.82 to 3.88 Å away) move about 0.2 Å outwards, counted from where the group's middle was.", "HSE06 often falls short in a gap this wide. DD-RSH-CAM, a hybrid whose exact exchange follows the crystal's screening in r²SCAN, puts the band edges 4.9 eV apart, by our DFT code and without spin–orbit coupling. With its edges in place of HSE06's, the same defects would give a p-type limit of 0.43 eV. In our tests on four oxides and nitrides, published n-type limits lay within about 0.2 eV of DD-RSH-CAM's, and three p-type ones between the two hybrids'.", "The C vacancy (4+), the C vacancy (3+), the H vacancy (3+), the H vacancy (2+), the F vacancy (3+), the F vacancy (2+), the C₁₂H₈ vacancy (2+), the C₁₀F₈ vacancy (2+), the C₁₀F₈ vacancy (+), interstitial C (4+), interstitial C (3+), interstitial H (3+), interstitial H (2+), interstitial F (3+), interstitial F (2+), C on H (3+), C on H (2+), C on F (3+), C on F (2+), H on C (3+), H on C (2+), H on F (2+), H on F (+), F on H (2+) and F on H (+) are left out, since each doesn't hold that charge here, and takes electrons from the valence band or from distant atoms. The C vacancy (4−), the C vacancy (3−), the H vacancy (3−), the H vacancy (2−), the F vacancy (3−), the F vacancy (2−), the C₁₂H₈ vacancy (2−), the C₁₀F₈ vacancy (2−), the C₁₀F₈ vacancy (−), interstitial C (4−), interstitial C (3−), interstitial H (3−), interstitial H (2−), interstitial F (3−), interstitial F (2−), C on H (3−), C on H (5−), C on H (2−), C on H (4−), C on F (3−), C on F (2−), H on F (2−), H on F (−), F on H (2−) and F on H (−) are left out, since each doesn't hold that charge here, and gives electrons to the conduction band or to distant atoms. Whether a defect holds a charge was tested only in PBEsol or r²SCAN, so a state that is left out might be held with the Fermi level between r²SCAN's band edge and HSE06's. The p-type limit lies beyond r²SCAN's own band edge, so such a state could pin the Fermi level sooner. A hole or an electron in a wide orbital that is made of a band's own states is taken to move with that band's edge from r²SCAN to HSE06. The formation energies above include that change, which is 0.58 eV for the C vacancy (2+), 0.29 eV for the C vacancy (+, spin 1/2), 0.58 eV for the F vacancy (+), 0.58 eV for interstitial C (2+), 0.58 eV for interstitial F (+), 0.58 eV for C on F (+), 0.41 eV for the C₁₂H₈ vacancy (−, spin 1/2), 0.81 eV for interstitial C (2−) and 0.81 eV for F on C (3−).", "A self-trapped hole in the perfect crystal, which isn't counted here, costs nothing with the Fermi level perhaps 0.18 eV above the valence-band top, so by this method it pins the Fermi level there first.", "The remaining notes are on the crystal's structure and ground state.", "Its volume ends 6% smaller than in the measured structure from which it began. The calculation leaves out thermal and zero-point expansion."]}, "run_times": {"this_property": ["Our DFT code, r²SCAN single point, 2 runs (38 atoms): 5 s (30 k-points) and 18 s (120 k-points) on 16 vCPUs (AMD EPYC).", "Our DFT code, r²SCAN single point with band energies, 3 runs (38 atoms): from 11 s (48 k-points, bands at 4 k-points) to 20 s (30 k-points, bands at 106 k-points) on 16 vCPUs, summing to 44 s.", "Our DFT code, HSE06 single point with band energies (38 atoms, 30 k-points, bands at 3 k-points): 4.3 min on 16 vCPUs (Intel Xeon).", "Our DFT code, r²SCAN DFPT Γ-point phonons, permittivity and Born charges with their ground state (38 atoms, 48 k-points, further k-points of its own for the field's response): 2.9 min on 16 vCPUs (Intel Xeon).", "pydefect, finite-size charge corrections, 311 runs: 2 to 5 s each on 4 vCPUs, summing to 14 min.", "Our DFT code, r²SCAN DFPT permittivity and Born charges with their ground state (38 atoms, 48 k-points, further k-points of its own for the field's response): 24 s on 16 vCPUs (Intel Xeon).", "Our DFT code, RPA@r²SCAN dielectric matrix at one q-point with its ground state (38 atoms, 2 k-points, 1,610 empty bands, 150 eV screening cutoff): 61 s on 16 vCPUs (Intel Xeon).", "Our DFT code, DD-RSH-CAM single point (38 atoms, 30 k-points): 7.2 min on 16 vCPUs (Intel Xeon).", "Our DFT code, DD-RSH-CAM's screened stand-in single point with band energies (38 atoms, 30 k-points, bands at 3 k-points): 4.9 min on 16 vCPUs (Intel Xeon).", "Its runs, timed or not, include those on the perfect crystal, and any on an element, but not those behind its hull of competing phases."]}}